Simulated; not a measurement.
{"formula": "Ca6GeO8", "space_group": "Fm-3m", "property": "refractive index and optical absorption", "method": {"name": "r²SCAN by independent particles, moved to HSE06's gap, without excitons, local fields, phonons or spin–orbit coupling", "program": "dft", "known_error": "In our tests on 54 crystals with direct gaps over 1.2 eV, it missed the refractive index measured below the gap by 3% on average, while Abbe numbers were about a quarter too high, and absorption near the edge was often only half the measured."}, "notes": ["The remaining notes are on the crystal's structure and ground state.", "The gap in r²SCAN is typically 20 to 30% too narrow, by our tests."], "values": {"refractive_index_at_long_wavelengths": 1.79, "electronic_permittivity": 3.22, "refractive_index_at_589_nm": 1.82, "abbe_number": 40, "onset_of_direct_absorption_at_1_per_μm_eV": 4.4, "onset_above_band_gap_eV": 0.03, "onset_of_direct_absorption_at_10_per_μm_eV": 6.14, "direct_absorption_at_589_nm_per_μm": 0, "efficiency_of_an_ideal_solar_cell_0.5_μm_thick_by_direct_absorption_percent": 0.0}, "structure": {"cell": {"a": 9.4}, "sites": [["Ca", "24d", 0, 0.25, 0.25], ["Ge", "4a", 0, 0, 0], ["O", "8c", 0.25, 0.25, 0.25], ["O", "24e", 0.2092, 0, 0]], "relaxed_in": "r²SCAN", "starting_structure": "a calculated one from the Alexandria database"}, "ground_state": {"method": "r²SCAN", "program": "dft", "energy_above_hull_meV_per_atom": 71, "magnetic_order": "none"}, "notes_on_the_results": {"notes": ["Every transition is moved up by 1.09 eV, which makes the least direct gap 4.38 eV, as in HSE06. That is also its band gap, to within 0.02 eV.", "The transition across r²SCAN's least direct gap, at Γ, is allowed: its Kane energy 2|p|²/m is 2.93 eV, as a mean over polarisations. That is summed over the 3 transitions within about 0.03 eV of the lowest.", "Up to 11 eV, the mean ε₂, smoothed, has peaks of 2.1 at 7.4 eV and 5.6 at 10.4 eV.", "The onsets share the error of HSE06's gap. In our tests on crystals other than halides to which it gave 4 to 6 eV, HSE06 missed 14 measured band gaps by 0.4 eV on average, nearly always too narrow, and 28 edges of absorption by as much, either way."]}, "run_times": {"this_property": ["HSE06 single point with band energies (15 atoms, 3×3×3 k-mesh, bands at 1 k-point): 15 s on 16 vCPUs (AMD EPYC).", "r²SCAN single point with independent-particle optics, 2 runs (15 atoms, 5×5×5 k-mesh): 10 s (1 k-point for the optics, 54 empty bands) and 61 s (75 empty bands) on 4 vCPUs (AMD EPYC).", "Together these used 8.7 vCPU-minutes."]}}